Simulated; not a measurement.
{"formula": "BaTe", "space_group": "Fm-3m", "property": "refractive index and optical absorption", "method": {"name": "r²SCAN+rVV10 by independent particles, moved to HSE06's gap, without excitons, local fields, phonons or spin–orbit coupling", "program": "dft", "known_error": "In our tests on 54 crystals with direct gaps over 1.2 eV, it missed the refractive index measured below the gap by 3% on average, while Abbe numbers were about a quarter too high, and absorption near the edge was often only half the measured."}, "notes": ["The onsets share the error of HSE06's gap. In our tests on 150 semiconductors to which it gave 1 to 4 eV, HSE06 missed the measured gap by 0.3 eV on average, and was up to about 1 eV too narrow in ionic ones.", "The remaining notes are on the crystal's structure and ground state.", "The gap in r²SCAN+rVV10 is typically 20 to 30% too narrow, by our tests.", "With spin–orbit coupling a gap in r²SCAN+rVV10 is usually too narrow, so it needn't be nearer the real one than the gap without."], "caution": "Some of these results are doubtful; see the notes after them.", "structure": {"cell": {"a": 7.016}, "sites": [["Ba", "4a", 0, 0, 0], ["Te", "4b", 0.5, 0.5, 0.5]], "relaxed_in": "r²SCAN+rVV10", "starting_structure": "a measured one from the Crystallography Open Database"}, "values": {"refractive_index_at_long_wavelengths": 2.32, "electronic_permittivity": 5.39, "refractive_index_at_589_nm": 2.53, "abbe_number": null, "onset_of_direct_absorption_at_1_per_μm_eV": 2.71, "onset_above_band_gap_eV": 0.41, "onset_of_direct_absorption_at_10_per_μm_eV": 2.89, "direct_absorption_at_589_nm_per_μm": 0, "efficiency_of_an_ideal_solar_cell_0.5_μm_thick_by_direct_absorption_percent": 7.1}, "measured": ["Measured: electronic permittivity 5.3 (rock-salt).", "Measured: electronic permittivity 5.66 (rock-salt).", "Measured: refractive index 2.44 (cubic, at 589 nm, 298 K)."], "ground_state": {"method": "r²SCAN+rVV10", "program": "dft", "energy_above_hull_meV_per_atom": 0, "magnetic_order": "none"}, "notes_on_the_results": {"notes": ["Every transition is moved up by 0.43 eV, which makes the least direct gap 2.71 eV, as in HSE06. The band gap in HSE06 is 2.30 eV, and without phonons nothing is absorbed between the two.", "The transition across r²SCAN+rVV10's least direct gap, at X, is allowed: its Kane energy 2|p|²/m is 3.2 eV, as a mean over polarisations. That is summed over the 2 transitions within about 0.03 eV of the lowest.", "Up to 10 eV, the mean ε₂, smoothed, has peaks of 8.4 at 5.9 eV and 2.3 at 9.4 eV.", "The index rises by 0.2471 from 656 to 486 nm, for an Abbe number of 6.2, which doesn't count, since the crystal absorbs at or near those wavelengths.", "Sunlight (AM1.5G) offers 8.9 mA/cm² above the band gap of 2.30 eV, of which a film 500 nm thick on a mirror, with no reflection at its front, absorbs 3.9. With only the radiative loss of a perfect absorber with that gap, a film's efficiency would be 7.1%. That counts only direct absorption. With so indirect a gap a real film also absorbs with a phonon's help, as silicon does, and could be far more efficient.", "Spin–orbit coupling, which is left out, narrows the least direct gap by 0.30 eV, and may move the onsets by as much."]}, "run_times": {"this_property": ["HSE06 single point with band energies (2 atoms, 5×5×5 k-mesh, bands at 1 k-point): 12 s on 16 vCPUs (Intel Xeon).", "r²SCAN+rVV10 single point with independent-particle optics, 2 runs (2 atoms, 6×6×6 k-mesh): 8 s (1 k-point for the optics, 11 empty bands) and 20 s (21 empty bands) on 4 vCPUs (Intel Xeon).", "Together these used 5.1 vCPU-minutes."]}}